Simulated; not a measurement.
{"formula": "HfTi3Mn8", "space_group": "P3m1", "property": "electric field gradients and quadrupole couplings", "method": {"name": "r²SCAN", "program": "dft", "known_error": "In our tests on 74 crystals, none a known magnet or with a U, 83 quadrupole couplings lay typically 10% from the measured ones, but small ones can be far off, and in four salts with nearly degenerate d orbitals Fe's Mössbauer splittings were mostly 1.6 to 3 times too large."}, "notes": ["The gradients are for atoms at rest. Vzz is the tensor's principal value of largest size. A coupling is the size of eQVzz/h, for the isotope's tabulated quadrupole moment Q (Stone, IAEA, INDC(NDS)-0833, 2021). A site's number counts its element's sites in the structure's order.", "Spin–orbit coupling is left out, which can move the gradients at and beside Hf. In our tests it moved some heavy elements' by next to nothing, and Bi's in Bi₂Se₃ by over half.", "The remaining notes are on the crystal's structure and ground state.", "r²SCAN can give a metal moments that are too large, or that the real one lacks, and can choose the wrong order."], "caution": "Some of these results are doubtful; see the notes after them.", "structure": {"cell": {"a": 5.033, "c": 8.006}, "sites": [["Hf", "1a", 0, 0, 0], ["Ti", "1a", 0, 0, 0.3674], ["Ti", "1b", "1/3", "2/3", 0.5013], ["Ti", "1b", "1/3", "2/3", 0.8566], ["Mn", "1c", "2/3", "1/3", 0.4321], ["Mn", "1c", "2/3", "1/3", 0.9306], ["Mn", "3d", 0.4944, 0.5056, 0.1854], ["Mn", "3d", 0.8383, 0.1617, 0.6783]], "relaxed_in": "r²SCAN", "starting_structure": "a guess, made by putting other elements into another crystal's structure, and relaxing or resizing it with learned potentials"}, "values": {"sites": {"Hf": {"Vzz_1e21_V_per_m2": -5.55, "asymmetry": 0.13, "isotope": "177Hf", "quadrupole_coupling_size_MHz": 452, "highest_NQR_line_MHz": 96.7}, "Ti1": {"Vzz_1e21_V_per_m2": -1.36, "asymmetry": 0.4, "isotope": "49Ti", "quadrupole_coupling_size_MHz": 8.11, "highest_NQR_line_MHz": 1.71}, "Ti2": {"Vzz_1e21_V_per_m2": -0.97, "asymmetry": 0.85, "isotope": "49Ti", "quadrupole_coupling_size_MHz": 5.79, "highest_NQR_line_MHz": 1.14}, "Ti3": {"Vzz_1e21_V_per_m2": 0.74, "asymmetry": 0.8, "isotope": "49Ti", "quadrupole_coupling_size_MHz": 4.39, "highest_NQR_line_MHz": 0.877}, "Mn1": {"Vzz_1e21_V_per_m2": -2.4, "asymmetry": 0.04, "Vzz_axis": "along c", "isotope": "55Mn", "quadrupole_coupling_size_MHz": 19.1, "highest_NQR_line_MHz": 5.74}, "Mn2": {"Vzz_1e21_V_per_m2": -2.62, "asymmetry": 0.24, "Vzz_axis": "along c", "isotope": "55Mn", "quadrupole_coupling_size_MHz": 20.9, "highest_NQR_line_MHz": 6.21}, "Mn3": {"Vzz_1e21_V_per_m2": -1.08, "asymmetry": 0.88, "isotope": "55Mn", "quadrupole_coupling_size_MHz": 8.64, "highest_NQR_line_MHz": 2.33}, "Mn4": {"Vzz_1e21_V_per_m2": -1.27, "asymmetry": 0.53, "Vzz_axis": "at right angles to c", "isotope": "55Mn", "quadrupole_coupling_size_MHz": 10.2, "highest_NQR_line_MHz": 2.91}}}, "ground_state": {"method": "r²SCAN", "program": "dft", "energy_above_hull_meV_per_atom": 0, "magnetic_order": "antiferromagnetic"}, "notes_on_the_results": {"notes": ["By Löwdin's projections, Mn1's d orbitals hold 5.72 electrons, and dxy + dx²−y² − (dxz + dyz)/2 − dz² is −0.03, with z along the axis of Vzz; Mn2's d orbitals hold 5.68 electrons, and dxy + dx²−y² − (dxz + dyz)/2 − dz² is −0.02, with z along the axis of Vzz; Mn4's d orbitals hold 5.76 electrons, and dxy + dx²−y² − (dxz + dyz)/2 − dz² is −0.05, with z along the axis of Vzz. These counts move charge from anions to cations, so they compare only between sites with like neighbours, and to about 0.03 electron. A positive imbalance makes Vzz more positive, but uneven p orbitals, which aren't counted, often outweigh it.", "At Hf, Ti1, Ti2 and Ti3, a coarser mesh of k-points may change the gradient by up to a quarter, or by 0.04 × 10²¹ V/m² where it is small.", "The gradients are those of the magnetic state, whose order, uneven filling of the orbitals or slight distortion can give a site a gradient or an asymmetry that the structure's symmetry forbids. Where it makes a site's atoms differ, the largest is given. Vzz runs from −1.08 to −0.75 at Mn3 and from −1.27 to −1.06 at Mn4. An NQR line leaves out the hyperfine field of that order, which would split it.", "Where the asymmetry is near 1, Vzz's sign and axis say little.", "The remaining notes are on the crystal's structure and ground state.", "A non-collinear magnetic order, of which none was calculated, is likely to be lower.", "In its magnetic order, a distortion strains the crystal by up to 1.5% and shifts atoms by up to 0.10 Å, which is averaged out in the structure that is given."]}, "run_times": {"this_property": ["r²SCAN single point with electric field gradients, 2 runs (24 atoms, spin-polarised): 5.3 min (240 k-points) and 21 min (512 k-points) on 16 vCPUs (AMD EPYC).", "r²SCAN single point (24 atoms, 240 k-points, spin-polarised): 5.5 min on 16 vCPUs (AMD EPYC).", "Together these used 8.4 vCPU-hours."]}}